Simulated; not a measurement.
{"formula": "LiAuF6", "space_group": "R-3", "property": "infrared spectrum", "method": {"name": "r²SCAN, from the harmonic vibrations at Γ and the Born charges", "program": "dft", "known_error": "In our tests of r²SCAN on 200 measured infrared and Raman lines of 41 crystals, half of the frequencies were within 1.6% and nine in ten within 7%, soft ones worst, but no intensity was compared with a measurement."}, "notes": ["By symmetry, the optical modes are 3Ag + 3Eg, seen in Raman spectra alone; and 4Au + 4Eu, seen in infrared spectra alone.", "Only a few kinds of bond are examined in naming a mode's motion, so it may also stretch others.", "The lines are at their harmonic, transverse frequencies. Stability away from Γ wasn't calculated. Intensities are areas, averaged over directions and for a mole of the formula as it's written. A relative one has the largest as 100, and is null where symmetry forbids the line. Brackets give the direction of the field that is absorbed. Only the main shares of the kinetic energy are given.", "The values leave out spin–orbit coupling.", "The remaining notes are on the crystal's structure and ground state.", "In our tests on compounds of Rh, Ir, Pd, Pt or Au with oxygen or a halogen, the gap in r²SCAN was typically 30 to 50% narrower than HSE06's, which may itself be too wide."], "caution": "Some of these results are doubtful; see the notes after them.", "structure": {"cell": {"a": 4.961, "c": 13.644}, "sites": [["Li", "3a", 0, 0, 0], ["Au", "3b", 0, 0, 0.5], ["F", "18f", 0.0125, 0.3615, 0.248]], "relaxed_in": "r²SCAN", "starting_structure": "a calculated one from the Materials Project"}, "values": {"infrared_active_lines": 8, "strongest_line_cm-1": 620, "its_intensity_km_per_mol": 497, "total_intensity_km_per_mol": 1766, "highest_polar_longitudinal_frequency_cm-1": 669, "lines": [{"frequency_cm-1": 126, "symmetry": "Eg", "relative_intensity": null, "raman_active": true, "kinetic_energy": "F 100%", "motion": "turns AuF₆ groups"}, {"frequency_cm-1": 159, "symmetry": "Ag", "relative_intensity": null, "raman_active": true, "kinetic_energy": "F 100%", "motion": "turns AuF₆ groups"}, {"frequency_cm-1": 224, "symmetry": "Eu (⊥ c)", "relative_intensity": 8, "raman_active": false, "kinetic_energy": "F 93%", "motion": "bends AuF₆ groups"}, {"frequency_cm-1": 233, "symmetry": "Eg", "relative_intensity": null, "raman_active": true, "kinetic_energy": "F 100%", "motion": "bends AuF₆ groups"}, {"frequency_cm-1": 238, "symmetry": "Ag", "relative_intensity": null, "raman_active": true, "kinetic_energy": "F 100%", "motion": "bends AuF₆ groups"}, {"frequency_cm-1": 241, "symmetry": "Au (∥ c)", "relative_intensity": 26, "raman_active": false, "kinetic_energy": "F 62%, Li 37%", "motion": "bends AuF₆ groups"}, {"frequency_cm-1": 264, "symmetry": "Eu (⊥ c)", "relative_intensity": 28, "raman_active": false, "kinetic_energy": "Li 42%, F 42%, Au 16%", "motion": "bends AuF₆ groups"}, {"frequency_cm-1": 270, "symmetry": "Au (∥ c)", "relative_intensity": 0, "raman_active": false, "kinetic_energy": "F 80%, Au 19%", "motion": "bends AuF₆ groups"}, {"frequency_cm-1": 306, "symmetry": "Au (∥ c)", "relative_intensity": 55, "raman_active": false, "kinetic_energy": "Li 59%, F 40%"}, {"frequency_cm-1": 320, "symmetry": "Eu (⊥ c)", "relative_intensity": 91, "raman_active": false, "kinetic_energy": "Li 49%, F 46%"}, {"frequency_cm-1": 593, "symmetry": "Eg", "relative_intensity": null, "raman_active": true, "kinetic_energy": "F 100%", "motion": "stretches Au–F antisymmetrically"}, {"frequency_cm-1": 602, "symmetry": "Ag", "relative_intensity": null, "raman_active": true, "kinetic_energy": "F 100%", "motion": "stretches Au–F symmetrically"}, {"frequency_cm-1": 620, "symmetry": "Eu (⊥ c)", "relative_intensity": 100, "raman_active": false, "kinetic_energy": "F 83%, Au 17%", "motion": "stretches Au–F antisymmetrically"}, {"frequency_cm-1": 627, "symmetry": "Au (∥ c)", "relative_intensity": 47, "raman_active": false, "kinetic_energy": "F 81%, Au 18%", "motion": "stretches Au–F antisymmetrically"}]}, "ground_state": {"method": "r²SCAN", "program": "dft", "energy_above_hull_meV_per_atom": 0, "magnetic_order": "none"}, "notes_on_the_results": {"notes": ["The second strongest line, at 320 cm⁻¹, is 91% as strong as the strongest, so a small error could make them change places.", "The Born charges, as means over directions and each element's atoms, are 1.38 for Li, 3.04 for Au and −0.74 for F. A line's dipole needn't follow from the mean Born charges, since their principal values run from −1.50 to −0.31 for F."]}, "run_times": {"this_property": ["r²SCAN DFPT Γ-point phonons, permittivity and Born charges with their ground state (8 atoms, 196 k-points, further k-points of its own for the field's response): 15 s on 16 vCPUs (Intel Xeon)."]}}